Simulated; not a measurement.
{"formula": "FePd8Pt2", "space_group": "C2/m", "property": "electric field gradients and quadrupole couplings", "method": {"name": "r²SCAN", "program": "our DFT code", "known_error": "These runs use our DFT code's usual PAW data, as the ground state did."}, "notes": ["The gradients are for atoms at rest. Vzz is the tensor's principal value of largest size. A coupling is the size of eQVzz/h, for the isotope's tabulated quadrupole moment Q (Stone, IAEA, INDC(NDS)-0833, 2021). A site's number counts its element's sites in the structure's order.", "Spin–orbit coupling is left out, which can move the gradients at and beside Pt. In our tests it moved some heavy elements' by next to nothing, and Bi's in Bi₂Se₃ by over half.", "We haven't compared a gradient at Pt with measurement, so the known error doesn't cover it.", "The gradients are those of the magnetic state, whose order, uneven filling of the orbitals or slight distortion can give a site a gradient or an asymmetry that the structure's symmetry forbids. Where it makes a site's atoms differ, the largest is given. An NQR line leaves out the hyperfine field of that order, which would split it.", "The remaining notes are on the crystal's structure and ground state.", "r²SCAN puts the magnetic metals Cr, Fe and Co too low in energy beside many of their compounds, so one that has been made can seem unstable, most of all where that element is among its competing phases.", "r²SCAN can give a metal moments that are too large, or that the real one lacks, and can choose the wrong order."], "caution": "Some of these results are doubtful; see the notes after them.", "values": {"sites": {"Fe": {"Vzz_1e21_V_per_m2": -0.61, "asymmetry": 0.3}, "Pd1": {"Vzz_1e21_V_per_m2": 1.59, "asymmetry": 0.51, "isotope": "105Pd", "quadrupole_coupling_size_MHz": 25.3, "highest_NQR_line_MHz": 7.26}, "Pd2": {"Vzz_1e21_V_per_m2": 0.94, "asymmetry": 0.84, "isotope": "105Pd", "quadrupole_coupling_size_MHz": 14.9, "highest_NQR_line_MHz": 4.05}, "Pd3": {"Vzz_1e21_V_per_m2": 0.86, "asymmetry": 0.9, "isotope": "105Pd", "quadrupole_coupling_size_MHz": 13.7, "highest_NQR_line_MHz": 3.68}, "Pd4": {"Vzz_1e21_V_per_m2": -0.46, "asymmetry": 0.08, "isotope": "105Pd", "quadrupole_coupling_size_MHz": 7.41, "highest_NQR_line_MHz": 2.22}, "Pt": {"Vzz_1e21_V_per_m2": -3.4, "asymmetry": 0.08, "Vzz_axis": "at 90° to its shortest bond (to Pt)"}}}, "structure": {"cell": {"a": 14.072, "b": 3.894, "c": 6.142, "beta": 104.85}, "sites": [["Fe", "2a", 0, 0, 0], ["Pd", "4i", 0.0891, 0, 0.4436], ["Pd", "4i", 0.1799, 0, 0.9083], ["Pd", "4i", 0.367, 0, 0.8252], ["Pd", "4i", 0.4557, 0, 0.2683], ["Pt", "4i", 0.2749, 0, 0.3675]], "relaxed_in": "r²SCAN", "starting_structure": "a calculated one from the Alexandria database"}, "ground_state": {"method": "r²SCAN", "program": "our DFT code", "energy_above_hull_meV_per_atom": 18, "magnetic_order": "ferromagnetic"}, "notes_on_the_results": {"notes": ["By Löwdin's projections in our DFT code, Pt's d orbitals hold 8.99 electrons, and dxy + dx²−y² − (dxz + dyz)/2 − dz² is −0.07, with z along the axis of Vzz. These counts move charge from anions to cations, so they compare only between sites with like neighbours, and to about 0.03 electron. A positive imbalance makes Vzz more positive, but uneven p orbitals, which aren't counted, often outweigh it.", "The gradient at Pd1, Pd2, Pd3, Pd4 and Pt is what is left of large parts that cancel. In our repeats of gradients over 0.3 × 10²¹ V/m² that passed our other checks, our DFT code's and VASP's sizes differed by over a quarter at 3 of 36 sites of Pd.", "At Fe, Pd1, Pd2, Pd3 and Pd4, a coarser mesh of k-points may change the gradient by up to a quarter, or by 0.04 × 10²¹ V/m² where it is small.", "Where the asymmetry is near 1, Vzz's sign and axis say little."]}, "run_times": {"this_property": ["Our DFT code, r²SCAN single point with electric field gradients (11 atoms, 1,280 k-points, spin-polarised): 5.2 min on 16 vCPUs (Intel Xeon).", "Our DFT code, r²SCAN single point with electric field gradients on a coarser k-mesh as a check (11 atoms, 600 k-points, spin-polarised): 90 s on 16 vCPUs (Intel Xeon).", "Our DFT code, r²SCAN single point (11 atoms, 600 k-points, spin-polarised): 1.8 min on 16 vCPUs (AMD EPYC).", "Together these used 2.3 vCPU-hours."]}}